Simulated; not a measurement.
{"formula": "UMnGa5", "space_group": "P4/mmm", "property": "Bader charges", "method": {"name": "r²SCAN, with Bader's analysis of the density", "program": "our DFT code", "known_error": "In our tests on over 100 crystals, our DFT code's and VASP's mean charges of an element differed by 0.01 e in the median, and by about 0.3 e at most, in perchlorates, where our DFT code's match a calculation with all the electrons."}, "notes": ["Sites are numbered by element in the order of the structure's list, and are given only where an element's atoms differ by 0.05 e or more.", "A Bader charge is not an oxidation state: in a salt it's usually smaller, and in an alloy it also counts how the atoms share the space.", "Our own script averages the atoms' charges, and gives any maximum of the density on a bond between two like atoms of a non-metal or metalloid to those atoms.", "Electrons between the atoms, as in an electride, count as an atom's unless the density has a maximum there.", "The values leave out spin–orbit coupling.", "The remaining notes are on the crystal's structure and ground state.", "A partly filled 5f shell has several states in r²SCAN, and a calculation can end in one that is up to 0.1 eV per atom above the lowest, with another gap and another ranking of the magnetic orders. In our tests, r²SCAN's volumes for metals with moments on uranium ran from 4% too small to 7% too large.", "DFT can miss strong correlation in the 5f bands of uranium, so the real states at the Fermi level may be quite different.", "r²SCAN can give a metal moments that are too large, or that the real one lacks, and can choose the wrong order."], "caution": "The crystal's structure or ground state is in some doubt; see the notes after the results.", "values": {"mean_charges_e": {"U": 1.21, "Mn": 0.21, "Ga": -0.28}, "charges_of_unlike_sites_e": {"Ga1": -0.36, "Ga2": -0.27}, "mean_basin_volumes_Å3": {"U": 20.9, "Mn": 13.1, "Ga": 18.8}}, "structure": {"cell": {"a": 4.321, "c": 6.861}, "sites": [["U", "1a", 0, 0, 0], ["Mn", "1b", 0, 0, 0.5], ["Ga", "1c", 0.5, 0.5, 0], ["Ga", "4i", 0, 0.5, 0.3039]], "relaxed_in": "r²SCAN", "starting_structure": "a calculated one from the Alexandria database"}, "ground_state": {"method": "r²SCAN", "program": "our DFT code", "energy_above_hull_meV_per_atom": 0, "magnetic_order": "antiferromagnetic", "kind_of_order_is_decided_in_this_method": false}, "notes_on_the_results": {"notes": ["The remaining notes are on the crystal's structure and ground state.", "The ground state's moments on uranium are the spins alone, without the orbital moments that spin–orbit coupling brings. The real moments on uranium, and their order, may be quite different, and in many such metals they vanish.", "Its orders lie further apart than couplings of spins could put them, mostly by their fillings of the 5f orbitals, so the order is in doubt."]}, "run_times": {"this_property": ["Our DFT code, r²SCAN single point with Bader charges (14 atoms, 320 k-points, spin-polarised): 46 s on 16 vCPUs (Intel Xeon)."]}}